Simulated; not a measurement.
{"formula": "Y2SnS4", "space_group": "C2/m", "property": "electric field gradients and quadrupole couplings", "method": {"name": "r²SCAN+rVV10", "program": "dft", "known_error": "In our tests on 74 crystals, 83 quadrupole couplings of various elements lay typically 10% from the measured ones, and within 25% four times in five, though small ones can be far off."}, "notes": ["The gradients are for atoms at rest. Vzz is the tensor's principal value of largest size. A coupling is the size of eQVzz/h, for the isotope's tabulated quadrupole moment Q (Stone, IAEA, INDC(NDS)-0833, 2021). A site's number counts its element's sites in the structure's order.", "Spin–orbit coupling is left out, which can move the gradients at and beside Sn. In our tests it moved some heavy elements' by next to nothing, and Bi's in Bi₂Se₃ by over half."], "caution": "The crystal's structure or ground state is in some doubt; see the notes after the results.", "values": {"sites": {"Y": {"Vzz_1e21_V_per_m2": 3.15, "asymmetry": 0.51}, "Sn": {"Vzz_1e21_V_per_m2": -4.74, "asymmetry": 0.04}, "S1": {"Vzz_1e21_V_per_m2": 3.41, "asymmetry": 0.76, "Vzz_axis": "towards a neighbouring Sn", "isotope": "33S", "quadrupole_coupling_size_MHz": 5.73, "highest_NQR_line_MHz": 3.13}, "S2": {"Vzz_1e21_V_per_m2": -4.42, "asymmetry": 0.01, "Vzz_axis": "at 37° to its shortest bond (to Y)", "isotope": "33S", "quadrupole_coupling_size_MHz": 7.42, "highest_NQR_line_MHz": 3.71}}}, "structure": {"cell": {"a": 14.797, "b": 3.983, "c": 6.877, "beta": 115.49}, "sites": [["Y", "4i", 0.2731, 0, 0.2809], ["Sn", "2a", 0, 0, 0], ["S", "4i", 0.1323, 0, 0.4502], ["S", "4i", 0.3547, 0, 0.9963]], "relaxed_in": "r²SCAN+rVV10", "starting_structure": "a calculated one from the Alexandria database"}, "ground_state": {"method": "r²SCAN+rVV10", "program": "dft", "energy_above_hull_meV_per_atom": 97, "magnetic_order": "none"}, "notes_on_the_results": {"notes": ["By Löwdin's projections, S1's p orbital along the axis of Vzz holds 1.52 electrons, and the two across it 1.63 each on average; S2's p orbital along the axis of Vzz holds 1.67 electrons, and the two across it 1.56 each on average. These counts move charge from anions to cations, so they compare only between sites with like neighbours, and to about 0.03 electron. In our tests an imbalance of under 0.2 electron followed the gradient poorly.", "The remaining notes are on the crystal's structure and ground state.", "At its size, the gap in r²SCAN+rVV10 is typically 20 to 40% too narrow, by our tests, and can be under half the real one."]}, "run_times": {"this_property": ["r²SCAN+rVV10 single point with electric field gradients (7 atoms, 240 k-points): 17 s on 4 vCPUs (AMD EPYC).", "r²SCAN+rVV10 single point (7 atoms, 240 k-points): 20 s on 4 vCPUs (AMD EPYC).", "Together these used 2.5 vCPU-minutes."]}}